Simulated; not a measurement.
{"formula": "Ba2InTiS5", "space_group": "Cmc2_1", "property": "altermagnetism and spin splitting", "method": {"name": "r²SCAN+rVV10", "program": "dft", "known_error": "Its classing of a given order agreed with a second analysis for all 137 antiferromagnets in our tests, and r²SCAN overstated the largest splitting by 40% in the one metal that we set against photoemission (Yang et al., arXiv:2405.12575)."}, "notes": ["These values belong to the calculated collinear order, which may well not be the real one, and another order would have others.", "The splittings leave out spin–orbit coupling, and are between each band and the same band of the other spin at its k-point. A mean splitting is over a mesh of 251 k-points that is skewed to keep off the planes where symmetry allows no splitting. Bands are paired in order of energy, which understates a splitting where they cross.", "The remaining notes are on the crystal's structure and ground state.", "Without a U, the gap in r²SCAN+rVV10 of a compound with moments on an open d shell can be several times too narrow.", "r²SCAN+rVV10 can choose the wrong magnetic order, or give one to a crystal that really has none."], "caution": "Some of these results are doubtful; see the notes after them.", "values": {"is_altermagnet": true, "largest_spin_moment_within_a_sphere_μB": 0.79, "wave_type": "d", "mean_splitting_in_the_top_1_eV_of_filled_states_eV": 0.001, "mean_splitting_in_the_bottom_1_eV_of_empty_states_eV": 0.006, "largest_splitting_in_those_filled_states_eV": 0.005, "is_clearly_below_other_sorts_of_order": false, "best_other_order_less_best_altermagnet_meV_per_magnetic_atom": 0.0}, "structure": {"cell": {"a": 4.032, "b": 17.67, "c": 12.64}, "sites": [["Ba", "4a", 0, 0.1189, 0], ["Ba", "4a", 0, 0.1391, 0.3855], ["In", "4a", 0, 0.4459, 0.2423], ["Ti", "4a", 0, 0.2164, 0.6698], ["S", "4a", 0, 0.0561, 0.631], ["S", "4a", 0, 0.2901, 0.0493], ["S", "4a", 0, 0.31, 0.3066], ["S", "4a", 0, 0.3477, 0.6873], ["S", "4a", 0, 0.4948, 0.9129]], "relaxed_in": "r²SCAN+rVV10", "starting_structure": "a calculated one from the Alexandria database"}, "ground_state": {"method": "r²SCAN+rVV10", "program": "dft", "energy_above_hull_meV_per_atom": 50, "magnetic_order": "antiferromagnetic"}, "notes_on_the_results": {"notes": ["In the calculated order, spins are parallel out to 4.03 Å, and opposed in all of the Ti–Ti pairs at 6.74 Å and in none at 8.06 Å. The real crystal's pattern can be another.", "It is an altermagnet, of d-wave type. No translation or inversion takes one spin's atoms to the other's, but a twofold screw rotation does. So the two spins' bands are split, with a sign that changes across two surfaces through Γ. Of the orders that were searched, the best that isn't an altermagnet lies within 1 meV per Ti of it, which is too close to rank. That compares the best order of each sort on the structure and k-points of the search's rougher runs, and so leaves out what each gains by relaxing. The two oppose about the same shares of the near pairs of spins, so a list of orders by those shares may show them as one. An order that alternates from cell to cell is no altermagnet. For each of the 5 distinct ways to double the cell, the one that is most like this order was also run, with no atom moved from this order's own relaxed structure. The lowest of those, which alternates across the (010) planes, lies within 1 meV per Ti of it, which is too close to rank. The energy that is given for the best other order counts the lowest of the doubled cells too."]}, "run_times": {"this_property": ["r²SCAN+rVV10 single point with band energies (18 atoms, 120 k-points, bands at 125 k-points, spin-polarised): 79 s on 16 vCPUs (AMD EPYC).", "r²SCAN+rVV10 single point, 6 runs (spin-polarised): from 24 s (18 atoms, 80 k-points) to 41 s (36 atoms, 40 k-points) on 16 vCPUs (AMD EPYC), summing to 3.4 min.", "Together these used 75 vCPU-minutes."]}}